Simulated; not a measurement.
{"formula": "MoSe6ICl6", "space_group": "P-1", "property": "a calculation that gave no result", "of": {"calculation": "magnetocrystalline anisotropy", "settings": {"functional": "r2SCAN", "self-consistent": false}}, "method": {"name": "magnetocrystalline anisotropy, for the crystal as relaxed in r²SCAN+U+rVV10 (U = 2.7 eV on Mo)", "program": "dft"}, "notes": ["The remaining notes are on the crystal's structure and ground state.", "r²SCAN+U+rVV10 can choose the wrong magnetic order, or give one to a crystal that really has none."], "caution": "The crystal's structure or ground state is in some doubt; see the notes after the results.", "structure": {"cell": {"a": 6.631, "b": 7.371, "c": 7.972, "alpha": 92.79, "beta": 98.57, "gamma": 94.92}, "sites": [["Mo", "1a", 0, 0, 0], ["Se", "2i", 0.3511, 0.7242, 0.6246], ["Se", "2i", 0.4323, 0.4798, 0.2252], ["Se", "2i", 0.4817, 0.2456, 0.6216], ["I", "1g", 0, 0.5, 0.5], ["Cl", "2i", 0.0934, 0.0164, 0.2963], ["Cl", "2i", 0.1297, 0.7161, 0.981], ["Cl", "2i", 0.3216, 0.1441, 0.9682]], "relaxed_in": "r²SCAN+U+rVV10 (U = 2.7 eV on Mo)", "starting_structure": "a guess, made by putting other elements into another crystal's structure, and relaxing or resizing it with learned potentials"}, "ground_state": {"method": "r²SCAN+U+rVV10", "program": "dft", "energy_above_hull_meV_per_atom": 47, "magnetic_order": "ferromagnetic", "kind_of_order_is_decided_in_this_method": false}, "notes_on_the_results": {"notes": ["The anisotropy is not settled, since second variation couldn't be solved, and self-consistent runs alone aren't made for an order of so low a symmetry. The finest k-mesh has 40 points, with a smearing of 0.05 eV.", "The remaining notes are on the crystal's structure and ground state.", "The magnetic order is undecided, since the lowest states are too close to rank with confidence.", "The gap depends on the order: in r²SCAN+U+rVV10 and on the same k-points, another state, with opposed spins and no net moment, has a gap that is 0.07 eV wider.", "The gap in r²SCAN+U+rVV10 may be too narrow, but a U on Mo or W can also open a gap in a crystal that is really a metal."]}, "run_times": {"this_calculation": ["r²SCAN single point with force-theorem magnetic anisotropy, stopped by an error (14 atoms, 40 k-points, spin-polarised): 94 s on 16 vCPUs (Intel Xeon).", "r²SCAN single point, 2 runs (14 atoms, 40 k-points, spin-polarised): 59 to 64 s each on 16 vCPUs (Intel Xeon).", "pymatgen, Ewald sums of magnetic dipoles: 1 s on 4 vCPUs (AMD EPYC).", "Together these used 58 vCPU-minutes."]}}